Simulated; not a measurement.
{"material": "Pbam Y₄C₅(010) on P2₁3 RhSi(110)", "family": "joints between two conductors", "design": {"substrate": "RhSi", "film": "Y4C5", "fit": 1}, "method": "One abrupt interface between two stoichiometric slabs in vacuum, at 0 K, with the film strained to the substrate. Indices are on the axes of each space group's standard setting. Each crystal was relaxed beforehand in r²SCAN+rVV10 in VASP. The learned potential PET-MAD ranked its faces and endings, and with D3 chose the arrangement, and but for magnetic metals and some other magnets set the film's thinning and inner displacements and each slab's far face, which DFT holds as they are. r²SCAN+rVV10 in our DFT code (PAW, 480 eV, dipole correction) relaxed up to 6 Å on each side of the interface, and the same atoms of each slab alone, for up to three pairs of endings. The values are those of the pair with the highest work of separation less the cost of its two cuts, which is the potential's less what the bare slabs gain in DFT.", "check_against_measurements": {"summary": "The works were compared with published values for 30 pairs. The 6 pairs of solid elements, whose values rest on estimated surface energies, were 0.27 J/m² off (root mean square), but the 24 of a metal on a carbide, nitride or boride, mostly measured as liquid drops and then raised by 28% (the median by which the solid metals' calculated surface energies exceed their liquids' measured surface tensions), were 1.3 J/m² too high on average, and their differences hardly beat predicting none (1.15 against 1.26 J/m²). The work functions of 41 faces, nearly all of elements, were 0.31 eV off, and 0.11 eV too low on average. Works between other compounds, and the distance, are unchecked. About a fifth of the library was added after this comparison: most of its magnets, ordered alloys and semimetals, every crystal of over 24 atoms, and those with Pr, Nd or a noble gas.", "properties": {"work of separation": {"bar": "missed, with an error in a change of 1.18 J/m², against a bar of 0.45 and 1.44 for predicting no change", "least_change_taken_as_resolved": "1.45 J/m²"}, "contact potential": {"bar": "missed, with an error in a change of 0.41 eV, against a bar of 0.30 and 0.82 for predicting no change", "least_change_taken_as_resolved": "0.45 eV"}}}, "warnings": ["Nothing tests how far the two crystals would react in time, or whether this interface could be grown. Other faces, endings or oxygen contents can give very different values."], "substrate": {"formula": "RhSi", "space_group": "P2_13", "lattice_lengths_A": [4.678, 4.678, 4.678], "face": "(110)", "cells_in_the_ending": 1, "outer_planes_before_relaxing": "Si, RhSi at 0.6 Å, Rh at 1.2 Å, Rh at 1.6 Å", "on_the_relaxed_bare_face": "each element's outermost atom lies at a depth of 0.0 Å for Si and 0.5 Å for Rh", "bare_work_function_eV": 5.11}, "film": {"formula": "Y4C5", "space_group": "Pbam", "lattice_lengths_A": [6.567, 11.939, 3.661], "face": "(010)", "cells_in_the_ending": 1, "outer_planes_before_relaxing": "Y, C at 0.5 Å, Y at 1.0 Å, C at 2.4 Å", "on_the_relaxed_bare_face": "each element's outermost atom lies at a depth of 0.0 Å for Y and 0.5 Å for C", "note": "The lattice lengths are the unstrained crystal's, and the bare levels the strained film's.", "bare_work_function_eV": 3.14}, "fit": "4 cells of Y₄C₅(010) on 3 of RhSi(110), with [100] along [1-10], in 92.8 Å² and 168 atoms; the film is strained by +0.7% and −4.2% in the plane and +0.6% along its normal", "values": {"work_of_separation_J_per_m2": 3.1, "shortest_distance_across_A": 1.84, "contact_potential_eV": -1.97}, "standard_errors": {}, "definitions": {"work_of_separation_J_per_m2": "The energy to part the interface into two relaxed slabs, with the film still strained.", "shortest_distance_across_A": "The shortest distance between an atom of the substrate and one of the film.", "contact_potential_eV": "The film's work function less the substrate's, on the bare faces that join."}, "search": ["the learned potential PET-MAD, with D3's dispersion, relaxed 32 placings of 2 pairs of endings, and has a work of separation of 3.21 J/m² for this one", "RhSi ends, before relaxing and in one cell of its face, in Si, RhSi at 0.6 Å, Rh at 1.2 Å, Rh at 1.6 Å", "Y₄C₅ ends, before relaxing and in one cell of its face, in Y, C at 0.5 Å, Y at 1.0 Å, C at 2.4 Å"], "other_endings": ["in the same DFT with Y₄C₅ ending in C, Y at 0.5 Å, C at 0.9 Å, C at 1.3 Å, which ranks 0.43 J/m² behind: contact potential −2.25 eV and work of separation 2.65 J/m², with a bare work function of 2.87 eV for Y₄C₅ and C–Si nearest across (its joined cell's furthest atom, of Rh, moved 0.71 Å)"], "bonding": "shortest distance across 1.84 Å (C–Si, the film's atom first); contacts within 1.17 times their covalent radii and 0.7 Å of both atoms' shortest: C–Si 3.2 per nm² at 1.84–1.90 Å, C–Rh 1.1 per nm² at 2.19 Å, Y–Si 10.8 per nm² at 2.91–3.42 Å, Y–Rh 11.8 per nm² at 2.91–3.28 Å", "structure": {"cell_A": [[0.0, 6.615, 0.0], [-14.033, 0.0, 0.0], [0.0, 0.0, 38.4]], "symbols": "Si Rh Si Rh Rh Rh Si Si Si Rh Si Rh Rh Rh Si Si Si Rh Si Rh Rh Rh Si Si Si Rh Si Rh Rh Rh Si Si Si Rh Si Rh Rh Rh Si Si Si Rh Si Rh Rh Rh Si Si Si Rh Si Rh Rh Rh Si Si Si Rh Si Rh Rh Rh Si Si Si Rh Si Rh Rh Rh Si Si Si Rh Si Rh Rh Rh Si Si Si Rh Si Rh Rh Rh Si Si Si Rh Si Rh Rh Rh Si Si C Y C C Y C Y C Y C Y C C Y C Y C Y C Y C C Y C Y C Y C Y C C Y C Y C Y C Y C C Y C Y C Y C Y C C Y C Y C Y C Y C C Y C Y C Y C Y C C Y C Y C Y", "substrate_atoms": 96, "positions_from_the_learned_potential_A": [[-6.55, 6.53, 7.07], [-8.87, 5.92, 7.6], [-7.54, 3.9, 7.68], [-5.25, 3.37, 8.28], [-7.51, 1.65, 8.47], [-6.59, 5.67, 9.29], [-5.12, 1.1, 9.0], [-8.96, 4.98, 9.81], [-6.61, 3.29, 10.22], [-8.89, 2.64, 10.85], [-7.47, 0.62, 10.84], [-5.14, 6.61, 11.49], [-7.48, 4.95, 11.87], [-6.56, 2.29, 12.47], [-5.11, 4.35, 12.47], [-8.92, 1.65, 13.08], [-6.59, 0.0, 13.52], [-8.9, 5.97, 14.13], [-7.45, 3.92, 14.13], [-5.16, 3.31, 14.69], [-7.49, 1.66, 15.11], [-6.58, 5.62, 15.77], [-5.15, 1.04, 15.7], [-8.94, 4.99, 16.41], [-6.64, 3.34, 16.77], [-8.95, 2.64, 17.32], [-7.45, 0.51, 17.53], [-5.12, 0.0, 18.04], [-7.55, 4.89, 18.46], [-6.53, 2.32, 18.96], [-5.11, 4.35, 19.07], [-8.75, 1.72, 19.44], [-1.87, 6.53, 7.07], [-4.19, 5.92, 7.6], [-2.87, 3.9, 7.68], [-0.57, 3.37, 8.28], [-2.83, 1.65, 8.47], [-1.91, 5.67, 9.29], [-0.44, 1.1, 9.0], [-4.28, 4.98, 9.81], [-1.93, 3.29, 10.22], [-4.21, 2.64, 10.85], [-2.79, 0.62, 10.84], [-0.46, 6.61, 11.49], [-2.8, 4.95, 11.87], [-1.89, 2.29, 12.47], [-0.43, 4.35, 12.47], [-4.25, 1.65, 13.08], [-1.91, 0.0, 13.52], [-4.22, 5.97, 14.13], [-2.77, 3.92, 14.13], [-0.44, 3.32, 14.8], [-2.81, 1.66, 15.1], [-1.86, 5.64, 15.75], [-0.39, 1.04, 15.79], [-4.29, 4.98, 16.36], [-1.99, 3.39, 16.65], [-4.33, 2.68, 17.24], [-2.82, 0.5, 17.45], [-0.52, 6.55, 18.13], [-2.89, 4.89, 18.35], [-2.07, 2.35, 18.71], [-0.51, 4.38, 19.29], [-4.24, 1.79, 19.54], [-11.23, 6.53, 7.07], [-13.55, 5.92, 7.6], [-12.22, 3.9, 7.68], [-9.93, 3.37, 8.28], [-12.19, 1.65, 8.47], [-11.26, 5.67, 9.29], [-9.8, 1.1, 9.0], [-13.63, 4.98, 9.81], [-11.29, 3.29, 10.22], [-13.56, 2.64, 10.85], [-12.15, 0.62, 10.84], [-9.82, 6.61, 11.49], [-12.16, 4.95, 11.87], [-11.24, 2.29, 12.47], [-9.79, 4.35, 12.47], [-13.6, 1.65, 13.08], [-11.26, 0.0, 13.52], [-13.58, 5.97, 14.13], [-12.12, 3.92, 14.13], [-9.83, 3.32, 14.75], [-12.16, 1.67, 15.09], [-11.25, 5.63, 15.8], [-9.84, 1.03, 15.73], [-13.6, 4.97, 16.42], [-11.27, 3.25, 16.86], [-13.47, 2.48, 17.47], [-12.12, 0.5, 17.71], [-9.8, 6.57, 18.1], [-12.24, 4.83, 18.41], [-11.09, 2.17, 19.38], [-9.88, 4.26, 19.0], [-0.14, 1.77, 19.65], [-12.87, 3.83, 31.33], [-11.12, 2.14, 30.95], [-12.87, 0.53, 30.46], [-12.88, 3.74, 30.04], [-11.12, 5.45, 29.71], [-12.87, 0.85, 29.18], [-12.87, 3.17, 27.73], [-11.12, 4.82, 27.29], [-12.87, 6.43, 26.77], [-12.88, 2.16, 25.4], [-11.1, 4.11, 24.92], [-12.87, 5.75, 24.49], [-12.87, 2.48, 24.11], [-11.12, 0.8, 23.73], [-12.84, 5.46, 23.19], [-12.8, 3.13, 21.81], [-11.12, 1.44, 21.46], [-12.76, 6.38, 20.89], [-2.35, 3.83, 31.33], [-0.6, 2.14, 30.95], [-2.35, 0.53, 30.46], [-2.35, 3.74, 30.04], [-0.6, 5.45, 29.71], [-2.35, 0.85, 29.18], [-2.35, 3.17, 27.73], [-0.59, 4.82, 27.29], [-2.35, 6.43, 26.77], [-2.35, 2.19, 25.32], [-0.6, 4.11, 24.89], [-2.36, 5.76, 24.41], [-2.34, 2.48, 24.01], [-0.57, 0.79, 23.68], [-2.35, 5.48, 23.1], [-2.3, 3.13, 21.67], [-0.42, 1.41, 21.43], [-2.31, 6.49, 20.72], [-5.86, 3.83, 31.33], [-4.1, 2.14, 30.95], [-5.86, 0.53, 30.46], [-5.86, 3.74, 30.04], [-4.1, 5.45, 29.71], [-5.86, 0.85, 29.18], [-5.86, 3.17, 27.73], [-4.1, 4.82, 27.29], [-5.85, 6.43, 26.77], [-5.87, 2.15, 25.35], [-4.12, 4.11, 24.87], [-5.87, 5.77, 24.45], [-5.88, 2.47, 24.05], [-4.11, 0.81, 23.62], [-5.9, 5.51, 23.13], [-5.93, 3.16, 21.78], [-4.14, 1.45, 21.36], [-6.01, 6.47, 20.82], [-9.37, 3.83, 31.33], [-7.61, 2.14, 30.95], [-9.36, 0.53, 30.46], [-9.37, 3.74, 30.04], [-7.61, 5.45, 29.71], [-9.37, 0.85, 29.18], [-9.36, 3.17, 27.73], [-7.61, 4.82, 27.29], [-9.36, 6.43, 26.77], [-9.35, 2.15, 25.42], [-7.61, 4.11, 24.91], [-9.35, 5.77, 24.54], [-9.36, 2.46, 24.12], [-7.63, 0.79, 23.67], [-9.37, 5.45, 23.23], [-9.43, 3.13, 21.88], [-7.77, 1.53, 21.06], [-9.5, 6.32, 21.02]], "relaxed_positions_A": [[-6.55, 6.53, 7.07], [-8.87, 5.92, 7.6], [-7.54, 3.9, 7.68], [-5.25, 3.37, 8.28], [-7.51, 1.65, 8.47], [-6.59, 5.67, 9.29], [-5.12, 1.1, 9.0], [-8.96, 4.98, 9.81], [-6.61, 3.29, 10.22], [-8.89, 2.64, 10.85], [-7.47, 0.62, 10.84], [-5.14, 6.61, 11.49], [-7.48, 4.95, 11.87], [-6.56, 2.29, 12.47], [-5.11, 4.35, 12.47], [-8.92, 1.65, 13.08], [-6.59, 0.0, 13.52], [-8.9, 5.97, 14.13], [-7.45, 3.92, 14.13], [-5.16, 3.31, 14.7], [-7.5, 1.65, 15.13], [-6.58, 5.62, 15.8], [-5.15, 1.05, 15.71], [-8.94, 4.99, 16.41], [-6.64, 3.34, 16.77], [-8.96, 2.65, 17.34], [-7.44, 0.51, 17.55], [-5.1, -0.0, 18.04], [-7.58, 4.9, 18.51], [-6.5, 2.35, 18.93], [-5.1, 4.38, 19.06], [-8.7, 1.77, 19.46], [-1.87, 6.53, 7.07], [-4.19, 5.92, 7.6], [-2.87, 3.9, 7.68], [-0.57, 3.37, 8.28], [-2.83, 1.65, 8.47], [-1.91, 5.67, 9.29], [-0.44, 1.1, 9.0], [-4.28, 4.98, 9.81], [-1.93, 3.29, 10.22], [-4.21, 2.64, 10.85], [-2.79, 0.62, 10.84], [-0.46, 6.61, 11.49], [-2.8, 4.95, 11.87], [-1.89, 2.29, 12.47], [-0.43, 4.35, 12.47], [-4.25, 1.65, 13.08], [-1.91, 0.0, 13.52], [-4.22, 5.97, 14.13], [-2.77, 3.92, 14.13], [-0.44, 3.31, 14.78], [-2.8, 1.65, 15.11], [-1.84, 5.64, 15.79], [-0.41, 1.06, 15.81], [-4.27, 4.97, 16.36], [-1.97, 3.37, 16.68], [-4.29, 2.69, 17.25], [-2.8, 0.51, 17.47], [-0.48, 6.59, 18.17], [-2.87, 4.9, 18.39], [-2.03, 2.35, 18.75], [-0.5, 4.39, 19.25], [-4.23, 1.81, 19.53], [-11.23, 6.53, 7.07], [-13.55, 5.92, 7.6], [-12.22, 3.9, 7.68], [-9.93, 3.37, 8.28], [-12.19, 1.65, 8.47], [-11.26, 5.67, 9.29], [-9.8, 1.1, 9.0], [-13.63, 4.98, 9.81], [-11.29, 3.29, 10.22], [-13.56, 2.64, 10.85], [-12.15, 0.62, 10.84], [-9.82, 6.61, 11.49], [-12.16, 4.95, 11.87], [-11.24, 2.29, 12.47], [-9.79, 4.35, 12.47], [-13.6, 1.65, 13.08], [-11.26, 0.0, 13.52], [-13.58, 5.97, 14.13], [-12.12, 3.92, 14.13], [-9.83, 3.32, 14.74], [-12.17, 1.66, 15.12], [-11.24, 5.64, 15.81], [-9.83, 1.05, 15.74], [-13.58, 4.96, 16.41], [-11.27, 3.28, 16.84], [-13.47, 2.53, 17.5], [-12.09, 0.55, 17.66], [-9.8, 6.6, 18.11], [-12.24, 4.87, 18.42], [-11.07, 2.23, 19.44], [-9.91, 4.29, 18.98], [-0.08, 1.79, 19.68], [-12.87, 3.83, 31.37], [-11.11, 2.15, 30.99], [-12.86, 0.53, 30.51], [-12.87, 3.75, 30.08], [-11.11, 5.46, 29.76], [-12.87, 0.86, 29.22], [-12.86, 3.17, 27.78], [-11.11, 4.82, 27.33], [-12.86, 6.44, 26.81], [-12.87, 2.2, 25.44], [-11.1, 4.15, 24.96], [-12.87, 5.77, 24.52], [-12.86, 2.48, 24.14], [-11.11, 0.82, 23.75], [-12.85, 5.47, 23.22], [-12.77, 3.15, 21.84], [-11.11, 1.46, 21.49], [-12.75, 6.38, 20.92], [-2.34, 3.83, 31.37], [-0.59, 2.15, 30.99], [-2.34, 0.53, 30.51], [-2.34, 3.75, 30.08], [-0.59, 5.46, 29.76], [-2.34, 0.86, 29.22], [-2.34, 3.17, 27.78], [-0.59, 4.82, 27.33], [-2.34, 6.44, 26.81], [-2.35, 2.18, 25.34], [-0.59, 4.14, 24.94], [-2.35, 5.76, 24.46], [-2.33, 2.49, 24.04], [-0.57, 0.82, 23.7], [-2.34, 5.54, 23.14], [-2.28, 3.15, 21.7], [-0.42, 1.45, 21.45], [-2.28, 6.5, 20.75], [-5.85, 3.83, 31.37], [-4.1, 2.15, 30.99], [-5.85, 0.53, 30.51], [-5.85, 3.75, 30.08], [-4.09, 5.46, 29.76], [-5.85, 0.86, 29.22], [-5.85, 3.17, 27.78], [-4.09, 4.82, 27.33], [-5.85, 6.44, 26.81], [-5.86, 2.11, 25.36], [-4.1, 4.13, 24.92], [-5.86, 5.77, 24.48], [-5.86, 2.49, 24.08], [-4.1, 0.83, 23.62], [-5.88, 5.57, 23.15], [-5.92, 3.17, 21.79], [-4.13, 1.5, 21.35], [-6.0, 6.51, 20.83], [-9.36, 3.83, 31.37], [-7.6, 2.15, 30.99], [-9.36, 0.53, 30.51], [-9.36, 3.75, 30.08], [-7.6, 5.46, 29.76], [-9.36, 0.86, 29.22], [-9.36, 3.17, 27.78], [-7.6, 4.82, 27.33], [-9.35, 6.44, 26.81], [-9.34, 2.15, 25.45], [-7.6, 4.14, 24.95], [-9.34, 5.78, 24.57], [-9.36, 2.47, 24.16], [-7.62, 0.81, 23.7], [-9.35, 5.49, 23.26], [-9.42, 3.15, 21.91], [-7.76, 1.54, 21.09], [-9.47, 6.36, 21.04]], "largest_force_eV_per_A": 0.021}, "run_times": ["structure search with the learned potential PET-MAD and D3 (168 atoms): 467 s on 16 vCPUs (AMD EPYC).", "r²SCAN+rVV10 relaxation of a slab in our DFT code, 5 runs (72 to 168 atoms): 113 to 1,540 s each on 16 vCPUs (Intel Xeon).", "r²SCAN+rVV10 single point of a slab in our DFT code, 5 runs (72 to 168 atoms): 40 to 463 s each on 16 vCPUs (Intel Xeon)."]}